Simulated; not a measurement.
{"formula": "Pd5Al", "space_group": "Pnma", "property": "phonon-limited electrical resistivity", "method": {"name": "Harmonic phonons and their coupling to the electrons by linear response in PBEsol, without spin–orbit coupling, and then the Boltzmann equation, whose result our own script scales to the converged plasma energy", "program": "dft", "known_error": "In our tests on 16 compounds, which were without spin–orbit coupling, it gave 0.45 to 1.6 times the measured resistivities, and typically 0.75 times."}, "notes": ["The mesh of phonons stands for a supercell 11 Å wide. The electrons' smearing of 0.4 eV, with which the phonons were calculated, can hide a weak charge-density wave. For the sums over the Fermi surface, the phonons and their coupling were interpolated onto a much denser mesh.", "The resistivity that is given without an axis is the inverse of the conductivity's mean over directions, the mean free path is a mean too, and the plasma energy a root mean square.", "In our tests on 19 superconductors, which were without spin–orbit coupling, λ in PBEsol missed the value inferred from experiment by a factor of 1.4 on average.", "It's in PBEsol since the DFT code's linear response in r²SCAN, as we've set it up, could have outlasted the time that we give a run."], "values": {"resistivity_300K_microohm_cm": 9.3, "resistivity_by_axis_300K_microohm_cm": {"a": 10, "b": 8.9, "c": 8.8}, "resistivity_rise_300K_percent_per_K": 0.36, "resistivity_77K_microohm_cm": 1.5, "resistivity_of_8nm_wire_along_best_of_three_axes_300K_microohm_cm": 19, "current_weighted_mean_free_path_300K_nm": 15, "drude_lifetime_300K_fs": 26, "electronic_thermal_conductivity_by_wiedemann_franz_300K_W_per_m_K": 79, "plasma_energy_eV": 4.5, "plasma_energy_by_axis_eV": {"a": 4.2, "b": 4.6, "c": 4.6}, "root_mean_square_fermi_speed_1e6_m_per_s": 0.43, "states_of_both_spins_at_fermi_level_per_eV_per_atom": 0.61, "electron_phonon_coupling_lambda": 0.18, "transport_electron_phonon_coupling": 0.18, "phonon_energy_below_which_half_of_the_transport_coupling_lies_meV": 15, "phonon_energy_below_which_half_of_the_resistivity_at_77K_lies_meV": 14}, "structure": {"cell": {"a": 10.805, "b": 3.992, "c": 8.139}, "sites": [["Pd", "4c", 0.0432, 0.25, 0.2179], ["Pd", "4c", 0.0696, 0.25, 0.5718], ["Pd", "4c", 0.297, 0.25, 0.2152], ["Pd", "4c", 0.3157, 0.25, 0.8854], ["Pd", "4c", 0.336, 0.25, 0.5444], ["Al", "4c", 0.0795, 0.25, 0.8862]], "relaxed_in": "r²SCAN", "starting_structure": "a calculated one from the Materials Project"}, "ground_state": {"method": "r²SCAN", "program": "dft", "energy_above_hull_meV_per_atom": 0, "magnetic_order": "none"}, "notes_on_the_results": {"notes": ["The values aren't for the structure given, but for the one to which it relaxes again in PBEsol, where its volume is 2.1% smaller.", "In μΩ cm, the resistivity is 1207 times the transport coupling, λ_tr, over the square of the plasma energy in eV, times 0.96 for how fully 300 K excites the phonons, and times 0.90 for the rest: the current favours the states that scatter least, and the bands change within kT of the Fermi level. The rise with temperature and the value at 77 K are by Ziman's formula, which at 77 K lay 10 to 80% above the full Boltzmann equation in our tests.", "The wire is a square one along c, the best of three directions at right angles, whose walls scatter every electron diffusely. Wires in other directions may differ: in our two tests on cubic metals, they gave up to 7% more in NiAl, and about twice as much in ReO₃.", "The mean free path isn't scaled to the converged plasma energy, and its convergence with the mesh for the Fermi surface wasn't checked. With an eighth of the points on the mesh for the Fermi surface, the resistivity comes out within 1%, and the wire's differs by under 1%. The density of states on the mesh for the Fermi surface is 7% above the converged one, so λ is probably about as much too high. The figure that is given for the states at the Fermi level is the converged one, and not the mesh's. There were 2 runs, in which the phonons' mesh, the k-points and the Fermi surface's mesh stood for supercells of the following widths. At 11, 34 and 91 Å, the Fermi surface wasn't well resolved, and λ was 0.18. The run at 11, 34 and 136 Å gave this result. The phonons' own mesh wasn't refined. At q = (0, 0, 0.5), q = (0, 0.5, 0.5), q = (0.5, 0, 0), q = (0.5, 0, 0.5), q = (0.5, 0.5, 0) and q = (0.5, 0.5, 0.5) in the reciprocal axes of the cell that is given, where a distortion would double the primitive cell, the phonons are merely interpolated, so an instability there could be missed."]}, "run_times": {"this_property": ["PBEsol single point (24 atoms, 36 k-points): 16 s on 4 vCPUs (AMD EPYC).", "PBEsol single point (24 atoms, 264 k-points): 18 s on 16 vCPUs (AMD EPYC).", "PBEsol relaxation (24 atoms, 120 k-points, 6 steps): 20 s on 16 vCPUs (AMD EPYC).", "PBEsol DFPT electron–phonon coupling with its ground state, Boltzmann resistivity and Eliashberg equations, 2 runs (24 atoms, 108 k-points, 4-point q-mesh): 2.8 h (2,048-point fine k- and q-mesh) and 4.3 h (6,912-point fine k- and q-mesh) on 60 vCPUs (Intel Xeon).", "Together these used 425 vCPU-hours."]}}